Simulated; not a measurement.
{"formula": "C5H5Cs", "space_group": "Pnma", "property": "Seebeck coefficient against doping and temperature", "of": {"carriers": "holes"}, "method": {"name": "Boltzmann equation at a constant relaxation time, on HSE06's bands with spin–orbit coupling, as our own script fitted them to its levels and r²SCAN's", "program": "The DFT code and BoltzTraP2 26.3.1", "known_error": "In our only tests with gaps over 1 eV in r²SCAN, on three oxides and TiCoSb, whose gaps reach 2.2 eV, it fell short of all 14 measured coefficients, typically by a third. Our checks add no k-points between the lines that a note describes, so a value can occasionally be off by several times what they show, above all where many bands cross near an edge, as in a supercell."}, "notes": ["Each mass is that of one parabolic band with as many holes and the same conductivity or Seebeck coefficient.", "The values without an axis are for grains of all orientations side by side.", "While one sign of carrier conducts, the coefficient depends on how the relaxation time changes with energy, and not on its length. The second set of values has scattering in proportion to the density of states, which in doped crystals missed measurements by more, nearly always falling short, and sometimes had the wrong sign.", "Doping only moves the Fermi level in the static crystal's bands, which is crude at 10²¹ per cm³. Phonon drag and polarons are left out, and whether the crystal can be so doped or so heated isn't calculated.", "The remaining notes are on the crystal's structure and ground state.", "The gap in r²SCAN+rVV10 is typically 20 to 30% too narrow, by our tests."], "caution": "Some of these results are doubtful; see the notes after them.", "values": {"net_doping_per_cm3": [1e+18, 1e+19, 1e+20, 1e+21], "seebeck_coefficient_microvolt_per_K": {"300 K": [801, 603, 404, 205], "600 K": [848, 649, 451, 251], "900 K": [869, 671, 472, 273]}, "seebeck_coefficient_with_scattering_by_density_of_states_microvolt_per_K": {"300 K": [800, 602, 403, 208], "600 K": [864, 665, 467, 269], "900 K": [891, 692, 494, 295]}, "seebeck_coefficient_by_axis_microvolt_per_K": {"a": {"300 K": [807, 609, 410, 212], "600 K": [866, 667, 469, 271], "900 K": [897, 699, 500, 302]}, "b": {"300 K": [792, 594, 395, 195], "600 K": [836, 637, 439, 239], "900 K": [857, 658, 460, 260]}, "c": {"300 K": [807, 609, 410, 212], "600 K": [851, 653, 454, 254], "900 K": [870, 671, 473, 273]}}, "conductivity_over_relaxation_time_1e18_per_ohm_m_s": {"300 K": [0.0045, 0.045, 0.45, 4.3], "600 K": [0.0035, 0.035, 0.35, 3.4], "900 K": [0.003, 0.03, 0.3, 2.9]}, "conductivity_over_relaxation_time_by_axis_1e18_per_ohm_m_s": {"a": {"300 K": [0.0017, 0.017, 0.16, 1.6], "600 K": [0.0014, 0.014, 0.14, 1.4], "900 K": [0.0013, 0.013, 0.13, 1.3]}, "b": {"300 K": [0.0053, 0.053, 0.52, 4.9], "600 K": [0.0038, 0.038, 0.37, 3.6], "900 K": [0.003, 0.03, 0.3, 2.9]}, "c": {"300 K": [0.0066, 0.066, 0.66, 6.4], "600 K": [0.0054, 0.054, 0.53, 5.2], "900 K": [0.0046, 0.046, 0.46, 4.5]}}, "fermi_level_below_the_valence_band_top_eV": {"300 K": [-0.19, -0.13, -0.07, -0.01], "600 K": [-0.42, -0.3, -0.19, -0.06], "900 K": [-0.67, -0.49, -0.31, -0.12]}, "conductivity_mass_in_electron_masses": {"300 K": [6.2, 6.2, 6.3, 6.6], "600 K": [8.0, 8.0, 8.1, 8.3], "900 K": [9.5, 9.5, 9.5, 9.8]}, "seebeck_mass_in_electron_masses": {"300 K": [11, 11, 11, 10], "600 K": [7.8, 7.8, 7.7, 7.4], "900 K": [6.1, 6.1, 6.1, 5.9]}, "highest_power_factor_over_relaxation_time_1e10_W_per_m_K2_s": {"300 K": 18, "600 K": 21, "900 K": 21}, "doping_at_that_power_factor_per_cm3": {"300 K": 1e+21, "600 K": 1e+21, "900 K": 1e+21}, "seebeck_coefficient_at_that_power_factor_microvolt_per_K": {"300 K": 205, "600 K": 251, "900 K": 273}, "gap_of_these_bands_eV": 5.04}, "structure": {"cell": {"a": 11.371, "b": 8.57, "c": 5.498}, "sites": [["Cs", "4c", 0.138, 0.25, 0.0188], ["C", "4c", 0.4265, 0.25, 0.0635], ["C", "8d", 0.1026, 0.6165, 0.7011], ["C", "8d", 0.1498, 0.6675, 0.9252], ["H", "4c", 0.4588, 0.25, 0.8786], ["H", "8d", 0.0904, 0.4975, 0.6394], ["H", "8d", 0.1796, 0.5954, 0.075]], "relaxed_in": "r²SCAN+rVV10", "starting_structure": "a measured one from the Crystallography Open Database"}, "ground_state": {"method": "r²SCAN+rVV10", "program": "dft", "energy_above_hull_meV_per_atom": 49, "magnetic_order": "none"}, "notes_on_the_results": {"notes": ["The holes are so heavy that they may hop rather than move in bands, which the calculation assumes.", "The bands are r²SCAN's, corrected by a fit to HSE06's own levels at 48 k-points. Near the edges the fit misses a point that is left out of it by about 9 meV, on average.", "The bands have a gap of 5.04 eV, against a gap of 4.36 eV in r²SCAN with spin–orbit coupling.", "Within 0.3 eV of their top, the valence bands have maxima at the zone-boundary point k = (0.5, 0.5, 0.5) (one valley, shared by 4 bands), at the zone-boundary point k = (0.5, 0, 0) (one valley, shared by 2 bands), at the zone-boundary point k = (0, 0, 0.5) (one valley, shared by 2 bands, 0.09 eV lower) and at a point near k = (0, 0, 0.21) (2 valleys, 0.27 eV lower). Here k is in the reciprocal axes of the conventional cell. Valleys with a barrier of under 15 meV between them count as one. Where two bands cross, the interpolation can make the crossing look like a valley.", "The sums count the calculated bands' states within 1.2 eV of the band edges, with BoltzTraP2's limit on the Fermi function's argument (fd._FD_XMAX) set to 60. For the second set, our script finds the mean squared velocity at each energy in bins of 0.005 meV, on up to eight randomly shifted k-meshes.", "BoltzTraP2 interpolated the bands from 338 k-points that symmetry leaves distinct, and misses further points near the edges by about 1 meV. The crystal's lattice planes lie up to 11.4 Å apart, so each k-point near a band edge was put on a line of 12 across the zone, at right angles to those planes. As a check, the sums were repeated with lines of half as many, and with a Fourier series that is smoother from one line to the next, each time with other random shifts. That changes the given tables of Seebeck coefficients and conductivities by 3% or less, with a coefficient's size taken as at least 86 μV/K and at most 500.", "The highest power factor is sought among the dopings of 10¹⁷ to 10²¹ per cm³ that give the coefficient the carriers' own sign, and leave the Fermi level within 0.5 eV of the gap. At 300, 600 and 900 K it is still rising at one of those limits.", "The remaining notes are on the crystal's structure and ground state.", "Its volume ends 7% smaller than in the measured structure from which it began. The calculation leaves out thermal and zero-point expansion."]}, "run_times": {"this_property": ["r²SCAN single point (44 atoms, 24 k-points): 18 s on 4 vCPUs (AMD EPYC).", "r²SCAN single point (44 atoms, 90 k-points): 9 s on 16 vCPUs (AMD EPYC).", "r²SCAN single point with band energies, 3 runs (44 atoms, 24 k-points): from 11 s (bands at 43 k-points) to 17 s (bands at 20 k-points) on 16 vCPUs (AMD EPYC), summing to 39 s.", "r²SCAN+SOC single point with band energies, 7 runs (44 atoms, 24 k-points): from 16 s (bands at 6 k-points) to 51 s (bands at 53 k-points) on 16 vCPUs (AMD EPYC), summing to 3.5 min.", "Gaussian-process model of a hybrid's correction to the bands, 4 runs: 1 to 3 s each on 4 vCPUs (Intel Xeon), summing to 8 s.", "HSE06+SOC single point with band energies, 4 runs (44 atoms, 12 k-points, light settings): from 54 s (bands at 9 k-points) to 1.9 min (bands at 12 k-points) on 32 vCPUs (AMD EPYC), summing to 5.9 min.", "r²SCAN+SOC single point with band energies, 3 runs (44 atoms, 24 k-points): from 1.7 min to 6.2 min (both of those: bands at 74 k-points) on 16 vCPUs (Intel Xeon), summing to 9.7 min.", "BoltzTraP2, band interpolation and Boltzmann transport, 3 runs (44 atoms, 20 bands): from 22 s to 29 s (both of those: 338 irreducible k-points) on 4 vCPUs (AMD EPYC), summing to 74 s.", "BoltzTraP2, band interpolation and search for valleys (44 atoms, 20 bands, 123 irreducible k-points): 4 s on 4 vCPUs (AMD EPYC).", "Together these used 7.0 vCPU-hours."]}}